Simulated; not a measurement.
{"formula": "Sc4CuC2", "space_group": "Cmcm", "property": "magnetic ground state among collinear orders", "method": {"name": "r²SCAN", "program": "dft", "known_error": "On metals with no moment on V to Ni or in an f shell in our tests, it told rightly whether a magnet has a net moment or is an antiferromagnet in 4 of 7, gave moments to 7 of 18 that have no magnetic order, and made weak magnets' moments several times too large. Its competing phases and elements may have used any of our builds. Put on one zero, their energies agreed within 0.13 meV per atom in nine of ten, but about one magnetic run in fifty ended in another state."}, "notes": ["The moments are spins alone, and a site's is that within a sphere whose radius is about 0.4 of its atom's shortest bond.", "A label such as Sc1 counts that element's sites, in the structure's order.", "r²SCAN can give a metal moments that are too large, or that the real one lacks, and can choose the wrong order."], "caution": "Some of these results are doubtful; see the notes after them.", "structure": {"cell": {"a": 3.401, "b": 11.108, "c": 11.903}, "sites": [["Sc", "4a", 0, 0, 0], ["Sc", "4c", 0, 0.4336, 0.25], ["Sc", "8f", 0, 0.2627, 0.6034], ["Cu", "4c", 0, 0.1183, 0.25], ["C", "8f", 0, 0.3653, 0.0639]], "relaxed_in": "r²SCAN", "starting_structure": "a calculated one from the Alexandria database"}, "values": {"magnetic_order": "antiferromagnetic", "kind_of_order_is_decided_in_this_method": true, "net_moment_μB_per_formula_unit": 0.0, "site_moments_μB": {"Sc1": [0.11, -0.11], "Sc2": [0.17, -0.17], "Cu": [0.05, -0.05]}, "list_of_orders": [{"order": "spins opposed in all of the Sc2–Sc2 pairs at 5.81 Å and all at 6.80 Å (0.2 μB on only half of the Sc)", "energy_meV_per_magnetic_atom": -6.5}, {"order": "the ground state's order (spins opposed in all of the Sc2–Sc2 pairs at 5.81 Å, none at 6.12 Å and none at 6.80 Å)", "energy_meV_per_magnetic_atom": -6.4}, {"order": "spins opposed in none of the Sc2–Sc2 pairs at 5.81 Å and all at 6.80 Å (0.2 μB on only half of the Sc)", "energy_meV_per_magnetic_atom": -2.3}, {"order": "spins opposed in all of the Sc2–Sc2 pairs at 5.81 Å, half at 6.12 Å and none at 6.80 Å", "energy_meV_per_magnetic_atom": -1.5}, {"order": "parallel spins", "energy_meV_per_magnetic_atom": 0}]}, "ground_state": {"method": "r²SCAN", "program": "dft", "energy_above_hull_meV_per_atom": 99}, "notes_on_the_results": {"notes": ["By their coarse meshes of k-points, the list's energies can be several meV off.", "Spins are parallel out to 3.51 Å, and opposed in all of the Sc1–Sc2 pairs at 5.66 Å and in all of the Sc1–Sc1 pairs at 5.81 Å. The spins form alternating (102) layers, 1.5 Å apart.", "This is the lowest state found from 12 collinear starts. The list's distances and energies, per magnetic atom, are from rougher runs with fewer k-points, on the structure relaxed from parallel spins. With the two compared states relaxed and with the full k-points, this state lies 6.9 meV per magnetic atom below parallel spins. The order that is lowest in the list has no final run to set against this one, so the pattern of the opposed spins is in doubt. The list leaves out further states, from +2.6 up. The atoms that count as magnetic here are half of the Sc."]}}